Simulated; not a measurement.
{"formula": "Y3Rh4Ge4", "space_group": "Immm", "property": "relaxed structure and formation energy", "method": {"name": "r²SCAN", "program": "dft", "known_error": "On alloys and other crystals with few anions or none in our tests, it missed measured formation enthalpies by 0.05 eV per atom and volumes by 1.5% on average. Its competing phases and elements may have used any of our builds. Put on one zero, their energies agreed within 0.13 meV per atom in nine of ten, but about one magnetic run in fifty ended in another state."}, "notes": ["A learned potential took the relaxation's first steps, and DFT finished it. No distortion of lower symmetry was looked for, except any that an order of spins or orbitals brings, so the crystal may be unstable against one.", "The hull is built from a list of measured and predicted phases of these elements, in the same method. Most of those were relaxed by a learned potential and then loosely by DFT, which in a few left the potential's cell as it was.", "In our tests the cohesive energies of 22 transition metals missed by 0.4 eV per atom on average, and a compound carries its elements' errors in proportion.", "The states at the Fermi level are averaged over about 0.1 eV.", "A label such as Y1 counts that element's sites, in the structure's order.", "The formation energy is relative to hcp Y (ferromagnetic in r²SCAN, unlike the real metal; the moments lower that metal by about 40 meV per Y atom), fcc Rh and diamond Ge."], "values": {"formation_energy_eV_per_atom": -0.968, "energy_above_hull_meV_per_atom": 40, "cohesive_energy_eV_per_atom": 5.48, "band_gap_eV": 0.0, "states_at_fermi_level_per_eV_per_atom": 0.48, "unenhanced_sommerfeld_coefficient_mJ_per_K2_per_mol_of_atoms": 1.14, "density_g_per_cm3": 8.15, "volume_Å3_per_atom": 17.94, "magnetic_order": "none", "dimensions_of_bonding": 3, "is_polar": false, "nearest_neighbours_Å": {"Rh–Ge": 2.52, "Y–Ge": 2.93}, "neighbours": {"Y1": "6 Ge (2 at 2.99 and 4 at 3.01 Å) and 8 Rh at 3.43 Å", "Y2": "6 Ge (2 at 2.93 and 4 at 2.99 Å), 6 Rh (4 at 3.02 and 2 at 3.06 Å) and 1 Y at 3.49 Å", "Rh": "4 Ge (1 at 2.52, 2 at 2.55 and 1 at 2.59 Å), 3 Rh (1 at 2.81 and 2 at 3.00 Å) and 5 Y (2 at 3.02, 1 at 3.06 and 2 at 3.43 Å)", "Ge1": "2 Rh at 2.52 Å, 1 Ge at 2.66 Å and 6 Y (4 at 2.99 and 2 at 3.01 Å)", "Ge2": "6 Rh (4 at 2.55 and 2 at 2.59 Å) and 3 Y (2 at 2.93 and 1 at 2.99 Å)"}, "lowest_mixture_of_other_formulas": [{"formula": "YRhGe", "space_group": "Pnma", "share_of_atoms": 0.545, "formation_energy_eV_per_atom": -1.051, "structure_is_from": "the Materials Project"}, {"formula": "YRh2Ge2", "space_group": "I4/mmm", "share_of_atoms": 0.455, "formation_energy_eV_per_atom": -0.955, "structure_is_from": "the Materials Project"}], "energy_above_that_mixture_meV_per_atom": 40}, "structure": {"cell": {"a": 4.071, "b": 7.083, "c": 13.685}, "sites": [["Y", "2a", 0, 0, 0], ["Y", "4j", 0.5, 0, 0.3724], ["Rh", "8l", 0, 0.3018, 0.326], ["Ge", "4h", 0, 0.1876, 0.5], ["Ge", "4i", 0, 0, 0.2187]], "relaxed_in": "r²SCAN", "before_relaxation": {"source": "a calculated one from the Open Quantum Materials Database", "space_group": "Immm", "cell": {"a": 4.085, "b": 7.144, "c": 13.778}, "sites": [["Y", "2a", 0, 0, 0], ["Y", "4j", 0.5, 0, 0.3731], ["Rh", "8l", 0, 0.3021, 0.3263], ["Ge", "4h", 0, 0.1881, 0.5], ["Ge", "4i", 0, 0, 0.2186]]}}, "notes_on_the_results": {"notes": ["Another structure of this formula, one built by analogy with a form of Ce₃Rh₄Ge₄, in space group Immm too but with its atoms arranged differently, lies 13 meV per atom below the crystal. That structure has a formation energy of −0.981 eV per atom and 18.8 Å³ per atom, and is listed with 11 atoms in its primitive cell. On its own mesh of k-points, that structure's gap is zero in r²SCAN.", "No lower state came from starting with parallel or opposed spins."]}, "run_times": {"relaxation_and_ground_state": ["The learned potential PET-MAD, first guess at the structure, which DFT may not use (11 atoms): 10 s on 4 vCPUs (Intel Xeon).", "r²SCAN single point, 9 runs (11 atoms): from 8 s (160 k-points, light settings) to 28 s (480 k-points) on 4 vCPUs (AMD EPYC), summing to 2.7 min.", "r²SCAN single point, 3 runs (spin-polarised, light settings): from 10 s (11 atoms, 160 k-points) to 17 s (22 atoms, 80 k-points) on 16 vCPUs (AMD EPYC), summing to 39 s.", "r²SCAN relaxation (11 atoms, 192 k-points, 6 steps): 10 s on 16 vCPUs (AMD EPYC).", "r²SCAN single point with band energies (11 atoms, 240 k-points, bands at 193 k-points): 14 s on 16 vCPUs (AMD EPYC).", "Together these used 28 vCPU-minutes."]}}